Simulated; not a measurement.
{"formula": "Ba2Ag7Ga2", "space_group": "C2/m", "property": "optical response and colour of a metal", "method": {"name": "r²SCAN", "program": "dft", "known_error": "In our tests on 21 metals, its reflectance near 633 nm missed the measured one by 4 percentage points in the median, but by 19 to 28 in copper, TiN and AuAl₂, and in an earlier test by 38 in VN."}, "notes": ["The spectrum is that of independent particles, without local fields or spin–orbit coupling. The free electrons' damping isn't calculated, but taken as 0.1 eV. The transitions between bands are smeared by 0.1 eV, and their lifetimes, which would smooth peaks and dips, are left out.", "A reflectance is a flat surface's at normal incidence, and the colour is that of its mirror reflection in daylight. They and ε are means over polarisations. The film is free-standing and has that mean ε, and the sunlight is AM1.5G. The sphere is far smaller than the wavelength, and a value for a range is a mean over photon energy.", "r²SCAN puts the filled d bands of Ag too high, so any transitions from them begin too low, in a true metal by some tenths of an eV.", "The lowest plasmon is taken as the first energy at which ε₁ rises through zero with an ε₂ under 2, or under 5 if that zero is sharp. The strongest peak of energy loss can lie far higher. Over 8 eV ε₁ often grazes zero, so the plasmon can be many eV wide, and another zero could have counted. Its energy hasn't been tested against measurement."], "structure": {"cell": {"a": 11.823, "b": 7.777, "c": 6.466, "beta": 120.2}, "sites": [["Ba", "4g", 0, 0.2504, 0], ["Ag", "2c", 0, 0, 0.5], ["Ag", "4i", 0.2399, 0, 0.9479], ["Ag", "8j", 0.1443, 0.3144, 0.6231], ["Ga", "4i", 0.2254, 0, 0.5295]], "relaxed_in": "r²SCAN", "starting_structure": "a calculated one from the Alexandria database"}, "values": {"unscreened_plasma_energy_of_free_electrons_eV": 3.68, "least_unscreened_plasma_energy_over_polarisations_eV": 3.12, "polarisation_of_plasmon_and_onset": "in the direction in which the crystal conducts best", "lowest_plasmon_eV": 8.99, "interband_onset_eV": null, "reflectance_percent": {"450 nm": 61, "550 nm": 66, "633 nm": 67, "650 nm": 67}, "permittivity_at_633_nm": {"ε1": -11, "ε2": 14}, "interband_ε2": {"0.5 eV": 79, "0.75 eV": 67, "1 eV": 42, "1.25 eV": 30, "1.5 eV": 22, "2 eV": 13, "3 eV": 5.5, "5 eV": 4.5}, "plasmonic_quality_−ε1/ε2_at_633_nm": 0.76, "colour_CIELAB": {"L*": 85, "a*": -2, "b*": 4, "C*": 5}, "sunlight_absorbed_by_an_opaque_piece_percent": 32, "daylight_through_a_10_nm_film_percent": 33, "width_of_hyperbolic_range_eV": 0.0, "absorption_of_a_small_sphere_in_water_um2_per_um3": {"400 to 700 nm": 28, "700 to 1350 nm": 4.6}, "mean_interband_ε2_from_800_to_2500_nm": 46}, "ground_state": {"method": "r²SCAN", "program": "dft", "energy_above_hull_meV_per_atom": 82, "magnetic_order": "none"}, "notes_on_the_results": {"notes": ["The free electrons' plasma energy is 3.68 eV (4.1 at 25° from c, 3.7 along b and 3.1 at 55° from a). The plasmon is given for light polarised in the direction in which the crystal conducts best. That polarisation's ε₁ first rises through zero at 4.28 eV, but with an ε₂ of 3.9 that is too damped to count as a plasmon. With such a loss a zero counts only if its width is under a fifth of its energy, and this one's width is more than that energy. The lowest zero that is sharp, or has little loss, is the plasmon at 8.99 eV.", "For light polarised in the direction in which the crystal conducts best, the ε₂ of the transitions between bands is already over 1 at 0.3 eV, the lowest energy that is looked at, so no onset is given. A clear window, in which it stays under 1 just above the plasmon, is looked for only where the plasmon lies under 5 eV.", "At 633 nm, depending on the polarisation, the reflectance runs from 61 to 70%, a contrast of 9 points.", "Between 0.5 and 5 eV, a small sphere of it in water absorbs with its most prominent peak at 3.53 eV, where its cross-section for each volume is 85 μm² per μm³ and ε is −2.2 + 3.6i for the polarisation that absorbs most. The sphere's plasmon needs ε₁ near −3.5 and a small ε₂.", "From 4.19 eV to 4.92 eV, ε₁ is negative for one polarisation and positive for another, and that is the widest of several such stretches. But to count as hyperbolic it has to be larger in size than ε₂ in both, and no such range is 0.05 eV wide. Within that stretch it comes nearest at 4.56 eV, where ε is −0.48 + 4.4i nearly perpendicular to the ab plane and 0.43 + 4.3i at 5° from a."]}, "run_times": {"this_property": ["r²SCAN single point with independent-particle optics (11 atoms, 252 k-points, 173 bands, k·p interpolation between the k-points): 1.8 min on 16 vCPUs (Intel Xeon)."]}}